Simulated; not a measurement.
{"formula": "SrCaLa2Ni", "space_group": "P4/mmm", "property": "electric field gradients and quadrupole couplings", "method": {"name": "r²SCAN", "program": "our DFT code", "known_error": "In our tests on 74 crystals, 83 quadrupole couplings of various elements lay typically 10% from the measured ones, and within 25% four times in five, though small ones can be far off."}, "notes": ["The gradients are for atoms at rest. Vzz is the tensor's principal value of largest size. A coupling is the size of eQVzz/h, for the isotope's tabulated quadrupole moment Q (Stone, IAEA, INDC(NDS)-0833, 2021).", "The gradient at Ni is less sure than the known error says. In our repeats of gradients over 0.3 × 10²¹ V/m² that passed our other checks, our DFT code's and VASP's sizes differed by over a quarter at 17 of 48 sites of Ni and 12 of 44 of Ir, against 4% of all others."], "caution": "Some of these results are doubtful; see the notes after them.", "values": {"sites": {"Sr": {"Vzz_1e21_V_per_m2": -0.59, "asymmetry": 0.0, "isotope": "87Sr", "quadrupole_coupling_size_MHz": 4.34, "highest_NQR_line_MHz": 0.723}, "Ca": {"Vzz_1e21_V_per_m2": -5.59, "asymmetry": 0.0, "isotope": "43Ca", "quadrupole_coupling_size_MHz": 5.52, "highest_NQR_line_MHz": 1.18}, "La": {"Vzz_1e21_V_per_m2": 3.23, "asymmetry": 0.51, "Vzz_axis": "at right angles to c", "isotope": "139La", "quadrupole_coupling_size_MHz": 16.1, "highest_NQR_line_MHz": 3.36}, "Ni": {"Vzz_1e21_V_per_m2": -11.0, "asymmetry": 0.0, "isotope": "61Ni", "quadrupole_coupling_size_MHz": 42.9, "highest_NQR_line_MHz": 21.4}}}, "structure": {"cell": {"a": 5.542, "c": 5.985}, "sites": [["Sr", "1a", 0, 0, 0], ["Ca", "1c", 0.5, 0.5, 0], ["La", "2e", 0, 0.5, 0.5], ["Ni", "1d", 0.5, 0.5, 0.5]], "relaxed_in": "r²SCAN", "starting_structure": "a calculated one from the Alexandria database"}, "ground_state": {"method": "r²SCAN", "program": "our DFT code", "energy_above_hull_meV_per_atom": 78, "magnetic_order": "none"}, "notes_on_the_results": {"notes": ["At Sr, Ca and Ni, a coarser mesh of k-points may change the gradient by up to a quarter, or by 0.04 × 10²¹ V/m² where it is small."]}, "run_times": {"this_property": ["Our DFT code, r²SCAN single point with electric field gradients, 2 runs (5 atoms): 34 s (1,008 k-points) and 61 s (2,178 k-points) on 4 vCPUs (Intel Xeon)."]}}